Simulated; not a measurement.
{"formula": "CaTi4O8", "space_group": "P-1", "property": "electric field gradients and quadrupole couplings", "method": {"name": "r²SCAN+U (U = 1.4 eV on Ti)", "program": "dft", "known_error": "In our tests on 74 crystals, none a known magnet or with a U, 83 quadrupole couplings lay typically 10% from the measured ones, but small ones can be far off, and in four salts with nearly degenerate d orbitals Fe's Mössbauer splittings were mostly 1.6 to 3 times too large."}, "notes": ["The gradients are for atoms at rest. Vzz is the tensor's principal value of largest size. A coupling is the size of eQVzz/h, for the isotope's tabulated quadrupole moment Q (Stone, IAEA, INDC(NDS)-0833, 2021). A site's number counts its element's sites in the structure's order.", "The gradients are those of the magnetic state, whose order, uneven filling of the orbitals or slight distortion can give a site a gradient or an asymmetry that the structure's symmetry forbids. Where it makes a site's atoms differ, the largest is given. An NQR line leaves out the hyperfine field of that order, which would split it.", "The remaining notes are on the crystal's structure and ground state.", "r²SCAN+U can choose the wrong magnetic order, or give one to a crystal that really has none.", "A U can give moments to a compound with one d electron that really has none, as it does the metal SrVO₃, and VO₂, whose ions really pair.", "With a U, an order of the d orbitals can distort a crystal far more than it really does."], "caution": "Some of these results are doubtful; see the notes after them.", "structure": {"cell": {"a": 5.997, "b": 6.018, "c": 6.263, "alpha": 61.53, "beta": 77.96, "gamma": 60.61}, "sites": [["Ca", "1a", 0, 0, 0], ["Ti", "2i", 0.0105, 0.7138, 0.5636], ["Ti", "2i", 0.4983, 0.2478, 0.5059], ["O", "2i", 0.1543, 0.3153, 0.695], ["O", "2i", 0.1563, 0.8399, 0.6918], ["O", "2i", 0.303, 0.6902, 0.3324], ["O", "2i", 0.32, 0.1929, 0.3149]], "relaxed_in": "r²SCAN+U (U = 1.4 eV on Ti)", "starting_structure": "a calculated one from the Alexandria database"}, "values": {"sites": {"Ca": {"Vzz_1e21_V_per_m2": -4.46, "asymmetry": 0.08, "isotope": "43Ca", "quadrupole_coupling_size_MHz": 4.4, "highest_NQR_line_MHz": 0.943}, "Ti1": {"Vzz_1e21_V_per_m2": 7.07, "asymmetry": 0.31, "Vzz_axis": "at 62° to its shortest bond (to O)", "isotope": "49Ti", "quadrupole_coupling_size_MHz": 42.2, "highest_NQR_line_MHz": 8.96}, "Ti2": {"Vzz_1e21_V_per_m2": -3.43, "asymmetry": 0.96, "Vzz_axis": "at 66° to its shortest bond (to O)", "isotope": "49Ti", "quadrupole_coupling_size_MHz": 20.5, "highest_NQR_line_MHz": 3.96}, "O1": {"Vzz_1e21_V_per_m2": 1.63, "asymmetry": 0.37, "isotope": "17O", "quadrupole_coupling_size_MHz": 1.01, "highest_NQR_line_MHz": 0.295}, "O2": {"Vzz_1e21_V_per_m2": 0.99, "asymmetry": 0.51, "isotope": "17O", "quadrupole_coupling_size_MHz": 0.614, "highest_NQR_line_MHz": 0.176}, "O3": {"Vzz_1e21_V_per_m2": 1.35, "asymmetry": 0.6, "isotope": "17O", "quadrupole_coupling_size_MHz": 0.835, "highest_NQR_line_MHz": 0.236}, "O4": {"Vzz_1e21_V_per_m2": 0.63, "asymmetry": 0.61, "isotope": "17O", "quadrupole_coupling_size_MHz": 0.388, "highest_NQR_line_MHz": 0.11}}}, "ground_state": {"method": "r²SCAN+U", "program": "dft", "energy_above_hull_meV_per_atom": 76, "magnetic_order": "antiferromagnetic"}, "notes_on_the_results": {"notes": ["Where the asymmetry is near 1, Vzz's sign and axis say little.", "The remaining notes are on the crystal's structure and ground state.", "The crystal's relaxation began in space group C2/m with 13 atoms in the primitive cell, and didn't keep that symmetry.", "Against the structure on which the magnetic orders were first compared, the lowest one's relaxation shifts atoms by up to 0.07 Å.", "The electrons with a U may settle in several states, and this is the lowest that a search found in this cell."]}, "run_times": {"this_property": ["r²SCAN+U single point with electric field gradients (26 atoms, 128 k-points, spin-polarised): 1.8 min on 16 vCPUs (AMD EPYC)."]}}